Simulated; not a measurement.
{"title": "The binding of Si–N pairs in Cu", "host": {"structure": "face-centred cubic", "space_group": "Fm-3m (225)", "sites_in_the_supercell": 108, "its_shortest_side_Å": 10.7}, "method": "Plane-wave PAW DFT in VASP 6.6.1, at 0 K and with no zero-point energy, in one periodic supercell of the ideal crystal. The learned potential PET-MAD proposed starts, and r²SCAN relaxed them. PBEsol and RPBE are single points on those structures, scaled to each one's own volume, and might themselves prefer others. All three share r²SCAN's corrections for a denser k-mesh and for elastic images. Relaxations were at a fixed lattice, at 420 eV on a 2×2×2 shifted mesh. The pairs' began shaken, and any symmetry that they nearly ended with was then made exact. The guests' values are from final single points at 500 eV, on a 4×4×4 shifted mesh, with Gaussian smearing of 0.2 eV extrapolated to none. The denser mesh is 6×6×6 shifted, with r²SCAN's density held, so VASP warns of its stress and forces, which aren't used. The potential relaxed 33 placings of the pair, and r²SCAN 3 of those: the nearest few, and the potential's lowest. So a lower form, or a bound one further apart, can have been missed. Sites are compared without the correction for images, with a replaced atom going to the bulk. No run with a guest had spin.", "definitions": "A binding energy is the total energy of the two lone guests' cells, less that of the pair's cell and the perfect one, so it's positive where they attract. It's corrected for each cell's elastic energy with its periodic images, by point dipoles in an anisotropic continuum, from r²SCAN's stresses and stiffness in all three methods. Each guest is on the site that r²SCAN found lowest for it alone, of those listed as tried, and may shift in a pair. Only the lowest place of each sort is given, and another, such as a second kind of void, can lie within 0.03 eV. The host lacks only the atoms that the guests replace. No further vacancy, antisite or third guest takes part, and nothing precipitates, though any of those may lie far lower. Spins are collinear, with no spin–orbit coupling. A relaxation volume is that by which the free crystal would swell, and a moment is that in the atom's own sphere. A guest's neighbours are the host's atoms up to 0.35 Å beyond its nearest. A lone guest's offset of under 0.1 Å from its site may only be left from a shaken start.", "lab_check": "Pairs of a substitutional and an interstitial guest missed our mark against measurements. For O with Ti, V and Ta in Nb, r²SCAN binds too weakly by 0.19, 0.14 and 0.24 eV (27, 25 and 80%), so its mean error is 37% of their mean binding, where the mark was 30%. The signs and the order are right. Those measurements (Lauf and Altstetter, Acta Metall. 27, 1979) rest on a model of trapping in alloys of a few per cent. No other host, and no interstitial but O, was checked.", "known_errors": "The cell's size is probably the largest error. Going from 108 to 256 atoms moved r²SCAN's binding energy of the closest pair by 0.004 eV (2%) for Al–Al in Cu and 0.005 (10%) for Cu–Cu in Al, but by 0.08 (48%) for Ti–O in Al, whose greatest fell by 0.06 (60%). So one of under about 0.1 eV may be the cell's, even where the methods agree. Relaxing at the coarser settings can leave 0.02 eV, which is 20% of a weak binding of 0.1 eV. In five cases, denser meshes moved r²SCAN's by up to 0.024 eV (at most 14% of a case's largest), and the other two methods', with the shared correction, by up to 0.04 (at most 42%). In two, a higher cutoff with harder datasets moved them by up to 0.008 eV (5%). Those tests moved a lone guest's relaxation volume by up to 1.3 Å³ (20%). A harder search with the same potential, from another seed, found no lower pair in 6 of 6 cases. All these tests were in Al or Cu, but for one of the self-consistent mesh in Mo. Halving the smearing moves a binding energy by 0.005 eV on average (5% of a weak one), and by up to 0.025. No second code has repeated these values.", "host's_volume_per_atom_Å³": {"r²SCAN": 11.39, "PBEsol": 11.31, "RPBE": 12.41}, "lone_guests_in_r²SCAN": {"Si": {"site": "in place of Cu", "neighbours_Å": "12 Cu at 2.52", "off_its_site_Å": 0.0, "Bader_charge": 0.11, "principal_elastic_dipoles_eV": [0.8, 0.8, 0.8]}, "N": {"site": "between the sites", "other_sites_tried_eV_above_it": {"off-centre in a vacancy of Cu": 0.79}, "neighbours_Å": "6 Cu at 1.92", "Bader_charge": -1.2, "relaxation_volume_Å³": 10.0, "principal_elastic_dipoles_eV": [10.2, 10.2, 10.2]}}, "pairs": [{"distance_Å": 1.73, "binding_energy_eV": {"r²SCAN": 0.421, "PBEsol": 0.391, "RPBE": 0.508}, "of_which_the_corrections_eV": {"for_images": 0.002, "to_the_densest_mesh": -0.017}, "r²SCAN": {"shared_neighbours": 0, "host's_largest_move_Å": 0.13, "Si": {"neighbours_Å": "4 Cu at 2.34, 4 Cu at 2.58", "off_its_site_Å": 0.36, "Bader_charge": 0.98}, "N": {"neighbours_Å": "4 Cu at 1.96, 1 Cu at 2.25", "Bader_charge": -1.63}}}, {"distance_Å": 3.3, "binding_energy_eV": {"r²SCAN": -0.122, "PBEsol": -0.115, "RPBE": -0.084}, "of_which_the_corrections_eV": {"for_images": 0.005, "to_the_densest_mesh": -0.025}, "r²SCAN": {"shared_neighbours": 3, "host's_largest_move_Å": 0.16, "Si": {"neighbours_Å": "3 Cu at 2.45, 6 Cu at 2.53, 3 Cu at 2.59", "off_its_site_Å": 0.12, "Bader_charge": 0.11}, "N": {"neighbours_Å": "3 Cu at 1.90, 3 Cu at 1.94", "Bader_charge": -1.21}}}, {"distance_Å": 4.04, "binding_energy_eV": {"r²SCAN": 0.006, "PBEsol": 0.003, "RPBE": 0.01}, "of_which_the_corrections_eV": {"for_images": 0.001, "to_the_densest_mesh": -0.024}, "r²SCAN": {"shared_neighbours": 1, "host's_largest_move_Å": 0.14, "Si": {"neighbours_Å": "1 Cu at 2.44, 1 Cu at 2.49, 2 Cu at 2.51, 3 Cu at 2.52, 1 Cu at 2.53, 2 Cu at 2.54, 2 Cu at 2.56", "off_its_site_Å": 0.04, "Bader_charge": 0.12}, "N": {"neighbours_Å": "4 Cu at 1.91, 1 Cu at 1.92, 1 Cu at 1.93", "Bader_charge": -1.21}}}], "greatest_binding_energy_of_these_eV": {"r²SCAN": 0.421, "PBEsol": 0.391, "RPBE": 0.508}, "the_methods'_agreement": {"the_closest_form": "attracts in r²SCAN, PBEsol and RPBE", "each_method's_lowest_form": "attracts in r²SCAN, PBEsol and RPBE", "methods_that_prefer_another_form_than_r²SCAN's_by_over_0.02_eV": "none"}, "pairing_constant": {"about": "The number of pairs over the product of the lone guests' numbers, all three counted per host atom, in a dilute solution at equilibrium. It's summed over the listed forms that bind, each by its number of orientations, and has no vibrational or magnetic entropy, so it's good only to an order of magnitude at best. It's less sure where a lone guest rattles on its site, as F does in Cu, whose 24 orientations could as well count as one. The guests may not move fast enough to reach it.", "log10_at_100_°C": {"r²SCAN": 6.5, "PBEsol": 6.1, "RPBE": 7.6}, "log10_at_400_°C": {"r²SCAN": 3.9, "PBEsol": 3.7, "RPBE": 4.6}}, "atoms_near_r²SCAN's_lowest_pair_Å": "Si 0.00 0.00 0.00; N 0.00 0.00 1.73; Cu 1.91 0.00 2.20; Cu -1.91 0.00 2.20; Cu 0.00 1.91 2.20; Cu 0.00 -1.91 2.20; Cu 0.00 0.00 3.98; Cu 1.83 0.00 -1.45; Cu -1.83 0.00 -1.45; Cu 0.00 1.83 -1.45; Cu 0.00 -1.83 -1.45; Cu 1.81 1.81 0.33; Cu -1.81 1.81 0.33; Cu 1.81 -1.81 0.33; Cu -1.81 -1.81 0.33; Cu 0.00 0.00 -3.25; Cu 1.82 1.82 3.96; Cu -1.82 1.82 3.96; Cu 1.82 -1.82 3.96; Cu -1.82 -1.82 3.96", "doubts": ["Some of these results are doubtful; see the notes after them."], "notes_on_the_results": {"doubts": ["At 4.04 Å, the correction to the densest mesh is over half the size of r²SCAN's binding energy, and a denser one could change it again. The methods share that correction, so their agreement doesn't test it."]}, "run_times": ["a reference's energy against its size, by r²SCAN in VASP (1 atoms): 138 s on 32 vCPUs (AMD EPYC).", "a reference's energy against its size, by PBEsol in VASP (1 atoms): 50 s on 32 vCPUs (AMD EPYC).", "a reference's energy against its size, by RPBE in VASP (1 atoms): 55 s on 32 vCPUs (AMD EPYC).", "a relaxation by r²SCAN at the quick settings, in VASP, 9 runs (108 to 109 atoms): 539 to 2,250 s each on 32 vCPUs (AMD EPYC, Intel Xeon).", "the strained host, for its stiffness, by r²SCAN in VASP, 6 runs (1 atoms): 391 to 592 s each on 32 vCPUs (AMD EPYC).", "tests of the perfect cell for a distortion and a moment, by r²SCAN in VASP (108 atoms): 4,659 s on 32 vCPUs (AMD EPYC).", "a single point by r²SCAN at the final settings, and on a denser mesh with its density held, in VASP, 7 runs (108 to 109 atoms): 1,331 to 14,186 s each on 32 vCPUs (AMD EPYC, Intel Xeon).", "a search with the learned potential PET-MAD, 6 runs: 26 to 166 s each on 8 vCPUs (AMD EPYC, Intel Xeon).", "a single point by PBEsol at the final settings, in VASP, 6 runs (108 to 109 atoms): 366 to 2,163 s each on 32 vCPUs (AMD EPYC, Intel Xeon).", "a single point by RPBE at the final settings, in VASP, 6 runs (108 to 109 atoms): 449 to 2,367 s each on 32 vCPUs (AMD EPYC)."]}